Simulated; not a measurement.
{"formula": "La3Au9In2", "space_group": "Immm", "property": "Bader charges", "method": {"name": "r²SCAN, with Bader's analysis of the density", "program": "our DFT code", "known_error": "In our tests on over 100 crystals, our DFT code's and VASP's mean charges of an element differed by 0.01 e in the median, and by about 0.3 e at most, in perchlorates, where our DFT code's match a calculation with all the electrons."}, "notes": ["Sites are numbered by element in the order of the structure's list, and are given only where an element's atoms differ by 0.05 e or more.", "A Bader charge is not an oxidation state: in a salt it's usually smaller, and in an alloy it also counts how the atoms share the space.", "Our own script averages the atoms' charges, and gives any maximum of the density on a bond between two like atoms of a non-metal or metalloid to those atoms.", "Electrons between the atoms, as in an electride, count as an atom's unless the density has a maximum there.", "The values leave out spin–orbit coupling."], "structure": {"cell": {"a": 4.675, "b": 9.614, "c": 14.008}, "sites": [["La", "2a", 0, 0, 0], ["La", "4i", 0, 0, 0.2848], ["Au", "2d", 0.5, 0, 0.5], ["Au", "8l", 0, 0.2929, 0.1404], ["Au", "8l", 0, 0.3592, 0.3441], ["In", "4h", 0, 0.1811, 0.5]], "relaxed_in": "r²SCAN", "starting_structure": "a calculated one from the Alexandria database"}, "values": {"mean_charges_e": {"La": 1.71, "Au": -0.69, "In": 0.55}, "charges_of_unlike_sites_e": {"Au1": -0.63, "Au2": -0.66, "Au3": -0.74}, "mean_basin_volumes_Å3": {"La": 21.9, "Au": 23.4, "In": 19.1}}, "ground_state": {"method": "r²SCAN", "program": "our DFT code", "energy_above_hull_meV_per_atom": 42, "magnetic_order": "none"}, "run_times": {"this_property": ["Our DFT code, r²SCAN single point with Bader charges (14 atoms, 288 k-points): 22 s on 16 vCPUs (AMD EPYC)."]}}